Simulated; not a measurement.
{"material": "P6/mmm SrPd₅(0001) on Pm-3m MgAg(111)", "family": "joints between two conductors", "design": {"substrate": "MgAg", "film": "SrPd5", "fit": 1}, "method": "One abrupt interface between two stoichiometric slabs in vacuum, at 0 K, with the film strained to the substrate. Indices are on the axes of each space group's standard setting. Each crystal was relaxed beforehand in r²SCAN+rVV10 in VASP. The learned potential PET-MAD ranked its faces and endings, and with D3 chose the arrangement, and but for magnetic metals and some other magnets set the film's thinning and inner displacements and each slab's far face, which DFT holds as they are. r²SCAN+rVV10 in our DFT code (PAW, 480 eV, dipole correction) relaxed up to 6 Å on each side of the interface, and the same atoms of each slab alone, for up to three pairs of endings. The values are those of the pair with the highest work of separation less the cost of its two cuts, which is the potential's less what the bare slabs gain in DFT.", "check_against_measurements": {"summary": "The works were compared with published values for 30 pairs. The 6 pairs of solid elements, whose values rest on estimated surface energies, were 0.27 J/m² off (root mean square), but the 24 of a metal on a carbide, nitride or boride, mostly measured as liquid drops and then raised by 28% (the median by which the solid metals' calculated surface energies exceed their liquids' measured surface tensions), were 1.3 J/m² too high on average, and their differences hardly beat predicting none (1.15 against 1.26 J/m²). The work functions of 41 faces, nearly all of elements, were 0.31 eV off, and 0.11 eV too low on average. Works between other compounds, and the distance, are unchecked. About a fifth of the library was added after this comparison: most of its magnets, ordered alloys and semimetals, every crystal of over 24 atoms, and those with Pr, Nd or a noble gas.", "properties": {"work of separation": {"bar": "missed, with an error in a change of 1.18 J/m², against a bar of 0.45 and 1.44 for predicting no change", "least_change_taken_as_resolved": "1.45 J/m²"}, "contact potential": {"bar": "missed, with an error in a change of 0.41 eV, against a bar of 0.30 and 0.82 for predicting no change", "least_change_taken_as_resolved": "0.45 eV"}}}, "warnings": ["Nothing tests how far the two crystals would react in time, or whether this interface could be grown. Other faces, endings or oxygen contents can give very different values."], "caution": "Some of these results are doubtful; see the notes after them.", "substrate": {"formula": "MgAg", "space_group": "Pm-3m", "lattice_lengths_A": [3.286, 3.286, 3.286], "face": "(111)", "cells_in_the_ending": 1, "outer_planes_before_relaxing": "Mg, Ag at 0.9 Å, Mg at 1.9 Å, Ag at 2.8 Å", "on_the_relaxed_bare_face": "each element's outermost atom lies at a depth of 0.0 Å for Mg and 0.9 Å for Ag", "bare_work_function_eV": 3.43}, "film": {"formula": "SrPd5", "space_group": "P6/mmm", "lattice_lengths_A": [5.387, 5.387, 4.39], "face": "(0001)", "cells_in_the_ending": 1, "outer_planes_before_relaxing": "Pd₃, SrPd₂ at 2.2 Å", "on_the_relaxed_bare_face": "each element's outermost atom lies at a depth of 0.0 Å for Pd and 2.0 Å for Sr", "note": "The lattice lengths are the unstrained crystal's, and the bare levels the strained film's.", "bare_work_function_eV": 5.09}, "fit": "3 cells of SrPd₅(0001) on 4 of MgAg(111), with [01-10] along [10-1], in 74.8 Å² and 110 atoms; the film is strained by −0.4% and −0.4% in the plane and +0.5% along its normal", "values": {"work_of_separation_J_per_m2": 3.19, "shortest_distance_across_A": 2.51, "contact_potential_eV": 1.66}, "standard_errors": {}, "definitions": {"work_of_separation_J_per_m2": "The energy to part the interface into two relaxed slabs, with the film still strained.", "shortest_distance_across_A": "The shortest distance between an atom of the substrate and one of the film.", "contact_potential_eV": "The film's work function less the substrate's, on the bare faces that join."}, "search": ["the learned potential PET-MAD, with D3's dispersion, relaxed 32 placings of 4 pairs of endings, and has a work of separation of 3.52 J/m² for this one", "MgAg ends, before relaxing and in one cell of its face, in Mg, Ag at 0.9 Å, Mg at 1.9 Å, Ag at 2.8 Å", "SrPd₅ ends, before relaxing and in one cell of its face, in Pd₃, SrPd₂ at 2.2 Å"], "other_endings": ["in the same DFT with MgAg ending in Ag, Mg at 0.9 Å, Ag at 1.9 Å, Mg at 2.8 Å, which ranks 0.22 J/m² behind: contact potential +1.18 eV and work of separation 2.98 J/m², with a bare work function of 3.91 eV for MgAg and Pd–Mg nearest across (its joined cell's furthest atom, of Ag, moved 1.63 Å; less sure, for a rearranged joined cell)", "in the same DFT with SrPd₅ ending in SrPd₂, Pd₃ at 2.2 Å, which ranks 0.69 J/m² behind: contact potential +0.51 eV and work of separation 2.52 J/m², with a bare work function of 3.95 eV for SrPd₅ and Pd–Mg nearest across (its joined cell's furthest atom, of Sr, moved 1.54 Å; less sure, for a rearranged joined cell and a slab that may have changed form)"], "bonding": "shortest distance across 2.51 Å (Pd–Mg, the film's atom first); contacts within 1.17 times their covalent radii and 0.7 Å of both atoms' shortest: Pd–Mg 32.1 per nm² at 2.51–2.96 Å, Pd–Ag 12.0 per nm² at 2.76–2.90 Å", "structure": {"cell_A": [[9.294, 0.0, 0.0], [-4.647, 8.049, 0.0], [0.0, 0.0, 38.4]], "symbols": "Ag Mg Ag Mg Ag Mg Ag Mg Ag Mg Ag Mg Ag Mg Ag Mg Ag Mg Ag Mg Ag Mg Ag Mg Ag Mg Ag Mg Ag Mg Ag Mg Ag Mg Ag Mg Ag Mg Ag Mg Ag Mg Ag Mg Ag Mg Ag Mg Ag Mg Ag Mg Ag Mg Ag Mg Sr Pd Pd Pd Pd Pd Sr Pd Pd Pd Pd Pd Sr Pd Pd Pd Pd Pd Sr Pd Pd Pd Pd Pd Sr Pd Pd Pd Pd Pd Sr Pd Pd Pd Pd Pd Sr Pd Pd Pd Pd Pd Sr Pd Pd Pd Pd Pd Sr Pd Pd Pd Pd Pd", "substrate_atoms": 56, "positions_from_the_learned_potential_A": [[2.33, 1.34, 7.0], [0.0, 0.0, 7.68], [0.0, 2.69, 8.44], [2.33, 1.34, 9.63], [0.0, 0.0, 10.52], [0.0, 2.68, 11.4], [2.32, 1.34, 12.39], [0.0, 0.0, 13.33], [0.02, 2.67, 14.18], [2.34, 1.31, 15.17], [-4.53, 8.03, 16.35], [-0.04, 2.62, 16.99], [2.58, 1.36, 17.87], [0.6, 1.21, 19.6], [0.0, 5.37, 7.0], [-2.32, 4.03, 7.68], [-2.32, 6.71, 8.44], [0.0, 5.37, 9.63], [-2.32, 4.03, 10.52], [-2.32, 6.71, 11.4], [-0.0, 5.37, 12.39], [-2.32, 4.02, 13.33], [-2.33, 6.71, 14.32], [-0.04, 5.35, 15.19], [-2.38, 4.15, 16.37], [-2.34, 6.71, 17.96], [-0.15, 5.12, 17.89], [5.62, 3.96, 19.6], [6.97, 1.34, 7.0], [4.65, 0.0, 7.68], [4.65, 2.69, 8.44], [6.97, 1.34, 9.63], [4.65, 0.0, 10.52], [4.65, 2.68, 11.4], [6.97, 1.34, 12.39], [4.65, 0.0, 13.33], [4.66, 2.71, 14.2], [6.97, 1.35, 15.23], [-0.11, 7.94, 16.35], [4.72, 2.68, 17.01], [6.98, 1.36, 18.0], [0.72, 6.93, 19.61], [4.65, 5.37, 7.0], [2.33, 4.03, 7.68], [2.32, 6.71, 8.44], [4.65, 5.37, 9.63], [2.32, 4.03, 10.52], [2.33, 6.71, 11.4], [4.65, 5.37, 12.39], [2.32, 4.02, 13.33], [2.3, 6.7, 14.2], [4.66, 5.4, 15.18], [2.32, 4.03, 15.93], [2.27, 6.79, 17.01], [4.48, 5.6, 17.87], [2.31, 4.03, 18.47], [0.76, 6.72, 31.1], [-0.79, 4.04, 31.4], [-2.34, 6.72, 31.4], [5.41, 6.72, 29.18], [7.73, 2.69, 29.18], [-1.56, 5.38, 29.18], [0.76, 6.72, 26.93], [-0.79, 4.03, 27.0], [-2.34, 6.72, 27.0], [-3.88, 6.72, 24.8], [7.72, 2.69, 24.79], [-1.57, 5.38, 24.8], [0.77, 6.68, 22.95], [-0.88, 4.04, 22.57], [-2.34, 6.72, 22.55], [5.42, 6.66, 20.29], [-1.48, 2.68, 20.3], [-1.51, 5.41, 20.31], [0.76, 1.35, 31.1], [3.86, 6.72, 31.4], [6.96, 1.36, 31.4], [5.41, 1.35, 29.18], [3.09, 5.38, 29.18], [7.73, 0.01, 29.18], [0.76, 1.35, 26.93], [3.86, 6.72, 27.0], [6.96, 1.35, 27.0], [5.42, 1.34, 24.79], [3.09, 5.38, 24.8], [7.74, 0.02, 24.8], [0.78, 1.39, 22.93], [3.91, 6.8, 22.57], [6.95, 1.34, 22.53], [5.39, 1.43, 20.28], [3.13, 5.37, 20.43], [3.03, 8.0, 20.29], [5.41, 4.04, 31.1], [3.86, 1.35, 31.4], [2.31, 4.04, 31.4], [0.76, 4.03, 29.18], [3.09, 0.01, 29.18], [3.08, 2.69, 29.18], [5.41, 4.03, 26.93], [3.86, 1.35, 27.0], [2.31, 4.03, 27.0], [0.75, 4.03, 24.8], [3.09, 0.0, 24.8], [3.09, 2.68, 24.8], [5.37, 4.03, 22.93], [3.91, 1.27, 22.57], [2.31, 4.04, 22.61], [0.75, 4.07, 20.44], [3.03, 0.04, 20.29], [3.06, 2.66, 20.43]], "relaxed_positions_A": [[2.33, 1.34, 7.0], [0.0, 0.0, 7.68], [0.0, 2.69, 8.44], [2.33, 1.34, 9.63], [0.0, 0.0, 10.52], [0.0, 2.68, 11.4], [2.32, 1.34, 12.39], [0.0, 0.0, 13.33], [-0.0, 2.69, 14.21], [2.33, 1.34, 15.19], [-4.54, 8.01, 16.32], [-0.03, 2.6, 17.01], [2.61, 1.35, 17.91], [0.6, 1.26, 19.66], [0.0, 5.37, 7.0], [-2.32, 4.03, 7.68], [-2.32, 6.71, 8.44], [0.0, 5.37, 9.63], [-2.32, 4.03, 10.52], [-2.32, 6.71, 11.4], [0.0, 5.37, 12.39], [-2.32, 4.02, 13.33], [-2.34, 6.72, 14.38], [-0.04, 5.36, 15.2], [-2.36, 4.15, 16.31], [-2.34, 6.71, 18.0], [-0.17, 5.1, 17.92], [5.59, 3.97, 19.65], [6.97, 1.34, 7.0], [4.65, 0.0, 7.68], [4.65, 2.69, 8.44], [6.97, 1.34, 9.63], [4.65, 0.0, 10.52], [4.65, 2.68, 11.4], [6.97, 1.34, 12.39], [4.65, 0.0, 13.33], [4.63, 2.71, 14.23], [6.96, 1.35, 15.24], [-0.13, 7.97, 16.3], [4.74, 2.69, 17.05], [6.99, 1.36, 18.08], [0.73, 6.9, 19.66], [4.65, 5.37, 7.0], [2.33, 4.03, 7.68], [2.32, 6.71, 8.44], [4.65, 5.37, 9.63], [2.32, 4.03, 10.52], [2.33, 6.71, 11.4], [4.65, 5.37, 12.39], [2.32, 4.02, 13.33], [2.29, 6.71, 14.23], [4.64, 5.39, 15.19], [2.32, 4.04, 15.94], [2.23, 6.8, 17.03], [4.46, 5.63, 17.91], [2.3, 4.04, 18.5], [0.76, 6.72, 31.18], [-0.79, 4.04, 31.48], [-2.34, 6.72, 31.48], [5.41, 6.72, 29.26], [7.73, 2.7, 29.26], [-1.56, 5.38, 29.26], [0.76, 6.72, 27.01], [-0.79, 4.04, 27.08], [-2.34, 6.72, 27.08], [-3.88, 6.73, 24.88], [7.71, 2.69, 24.86], [-1.58, 5.38, 24.88], [0.78, 6.69, 23.01], [-0.86, 4.09, 22.64], [-2.36, 6.71, 22.6], [5.41, 6.68, 20.32], [-1.52, 2.69, 20.41], [-1.53, 5.41, 20.33], [0.76, 1.36, 31.18], [3.86, 6.72, 31.48], [6.95, 1.36, 31.48], [5.41, 1.35, 29.26], [3.08, 5.38, 29.26], [7.73, 0.01, 29.26], [0.76, 1.35, 27.01], [3.86, 6.72, 27.08], [6.95, 1.35, 27.08], [5.41, 1.34, 24.87], [3.09, 5.38, 24.87], [7.74, 0.02, 24.87], [0.77, 1.39, 23.01], [3.93, 6.79, 22.63], [6.93, 1.32, 22.6], [5.38, 1.41, 20.34], [3.12, 5.38, 20.47], [3.05, 8.02, 20.36], [5.41, 4.04, 31.18], [3.86, 1.36, 31.48], [2.31, 4.04, 31.48], [0.76, 4.04, 29.26], [3.08, 0.01, 29.26], [3.08, 2.7, 29.26], [5.4, 4.04, 27.01], [3.86, 1.35, 27.08], [2.31, 4.04, 27.08], [0.75, 4.04, 24.88], [3.09, 0.0, 24.87], [3.09, 2.69, 24.88], [5.37, 4.02, 23.0], [3.89, 1.28, 22.63], [2.3, 4.02, 22.67], [0.74, 4.07, 20.46], [3.04, 0.03, 20.34], [3.06, 2.66, 20.46]], "largest_force_eV_per_A": 0.015}, "notes_on_the_results": {"warnings": ["The joined cell has rearranged, moving an atom of Mg in MgAg by 1.5 Å, and another search could end elsewhere."]}, "run_times": ["structure search with the learned potential PET-MAD and D3 (110 atoms): 178 s on 16 vCPUs (AMD EPYC).", "r²SCAN+rVV10 relaxation of a slab in our DFT code, 7 runs (54 to 110 atoms): 50 to 327 s each on 16 vCPUs (AMD EPYC, Intel Xeon).", "r²SCAN+rVV10 single point of a slab in our DFT code, 7 runs (54 to 110 atoms): 70 to 451 s each on 16 vCPUs (Intel Xeon)."]}